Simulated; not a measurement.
{"defect": "N in place of O", "place": "1.8 Å into the amorphous Al₂O₃ from interface 2, the N face, (000-1), of GaN under Al₂O₃", "stack": "Al₂O₃ on GaN(0001)", "series": ["N on the O site of amorphous Al₂O₃ in a stack of Al₂O₃ on GaN(0001), by its depth at interface 2, the N face, (000-1), of GaN under Al₂O₃"], "model": "The clean cell has 285 atoms and is 11.5 × 11.5 Å in the plane. It repeats 13 Å of GaN and 11 Å of amorphous Al₂O₃, with no vacuum. The cell is a periodic stack of 13 Å of GaN(0001), at its own r²SCAN lattice in the plane, and 11 Å of amorphous Al₂O₃, of about 3.2 g/cm³. The channel's two faces have 14 Ga–O, 12 N–Al, 3 N–H and 1 Ga–H bonds. The film has just enough oxygen to close every shell. The learned potentials NEP89 and PET-MAD melted the film and cooled it over about 110 ps, with restraints that kept the faces' chosen bonds, the layers and a small dipole, and hindered its crystallising. It was chosen from several such quenches for a clean gap and a weak field in the channel, in r²SCAN. r²SCAN made and undid 24 defects in it, to let it settle, and relaxed its atoms and its period. A real interface has many local structures, and this is only one model. The disorder of so small a cell leaves a built-in field of about 0.9 V/nm in the film, in HSE06, which shifts its levels with depth. The Al₂O₃ has partly ordered, following the crystal, with its O in five planes, so it is no true glass, though its band edges are taken as the glass's.", "method": "Plane-wave PAW DFT in our DFT code, with waves that fade out about a cutoff of 510 eV and end at 561, the one k-point (¼, ¼, ¼) and 0.01 eV of Gaussian smearing. The meta-GGA r²SCAN and the screened hybrid HSE06 each relaxed all the atoms, at a fixed lattice. The learned potential PET-MAD, which knows no charge, relaxed 46 starts near this site and proposed 14 forms. Rough neutral single points, and then the relaxed states' orbitals, suggested which charges could be stable with the Fermi level between about -1.3 and 4.2 eV on HSE06's scale below. No charge past ±4 was tried, nor past ±2 in a cell that differs from the clean one only by an O atom or an added H. This case is an exception, as its search went on to +5. r²SCAN relaxed the likeliest forms, and some that were built by rule, with the charge +4, +3, +2, +1, 0 or −1. In each charge that it held, it also relaxed any new form among the lowest two that another learned potential found from those forms and 32 or more distortions. That search had two rounds, whose starts and forms are counted together, repeats included. The second had more and other distortions, and handed up to twice as many forms to r²SCAN. HSE06 relaxed the lowest of them and further starts, with the charge +5, +3, +2, +1, 0 or −1. Each charge's lowest state was then solved again, in every functional, with a free spin and a search for lower electronic states. A charge counts only if it stays at the defect. Its periodic images are removed by this study's own solution of Komsa and Pasquarello's model, with a Gaussian charge and a fitted dipole between layers of calculated permittivity, lined up at the far atoms. As a check, HSE06 relaxed each state again in a cell of twice the area, without that search. A layer's band edges are calculated apart, in the same functional on a k-mesh, and lined up by the potential at its inner atoms. They are the bulk material's, and lack a thin layer's confinement, though a monolayer's are those of the lone sheet. A crystal's have r²SCAN's shift from spin–orbit coupling, which nothing else has, and a glass's lie in the tails of its bands. No energy has vibrations or temperature.", "known_errors": "Against 10 measured levels of dangling bonds at Si and SiC under SiO₂, HSE06 was 0.58 eV off on average (28% of the gap). That failed our check, as it did no better between like cases than predicting no change. On Si its +1/0 levels were on average 0.31 eV too low (28%), and its 0/−1 levels 0.13 eV too high (12%). On SiC those of a C adatom over a second-layer C, which may not be the measured centre, were 2.01 eV too high (62%). On the hollow site, which was tried afterwards, its +1/0 level was 0.43 eV too low (13%), and its 0/−1 level 0.92 eV too high (28%). Against 46 measured levels of main-group defects in bulk crystals, placed in the middle of such stacks' channels, HSE06 gave a value for 43, and was 0.13 eV off on average (7% of the gap). That missed our marks, but beat predicting no change between like cases. Against 24 measured levels of transition metals placed likewise, HSE06 was 0.18 eV off on average (13% of the gap). That passed our check. Against 9 measured levels in insulators, which are less surely assigned, HSE06 gave a value for 7, and was 0.54 eV off on average (8% of the insulator's calculated gap), mostly too low. That missed our marks, but beat predicting no change between like cases. Against 36 measured valence offsets at insulators, HSE06 was 0.73 eV off on average (36% of their size), mostly too low. That missed our marks, but beat predicting no change between like cases. HSE06's isotropic hyperfine couplings were a median of 22% from 9 measured ones. That missed our marks, but beat predicting no change between like cases. This stack's HSE06 barrier for holes from GaN into amorphous Al₂O₃, at its (0001) face, is 0.65 eV (60%) under the median of 5 laboratories' measurements, which span 1.4 eV. This stack's HSE06 barrier for holes from GaN into amorphous Al₂O₃, at its (000-1) face, is 0.56 eV (28%) under one laboratory's measurement. This stack's HSE06 barrier for electrons from GaN into amorphous Al₂O₃, at its (0001) face, is 0.40 eV (18%) under one laboratory's measurement. A 4×4 k-mesh moved r²SCAN's formation energies of seven defects by up to 0.03 eV (about 1%) in a stack on Si that is 12 Å wide, and a Si vacancy's by 0.18 eV (about 5%) in one of 11 Å. The search for forms had one round unless the method says two, and it can miss a lower one, above all in a glass. After one round, a harder search put some charge over 0.1 eV lower in r²SCAN in 18 of 70 random defects, by 0.55 eV on average (19% of those formation energies) and up to 1.3. After two, a third round did so in 8 of 50 others, by 0.47 eV on average (23% of those formation energies) and up to 1.0. A state with fewer than two unpaired electrons had our DFT code's light search for lower electronic states, and its standard one lowered none of 180 such states. In 139 defects, VASP's r²SCAN levels on the same structures differed by 0.02 eV on average (0.8% of the first layer's HSE06 gap).", "notes": ["In HSE06 the search found a lower electronic state for charge +3, whose energy is given without a relaxation of its own.", "In HSE06 these atoms have left their sites in the clean stack, by up to 1.8 Å: in charge +3 and +2, O193. The energies and levels of such a charge include that rearrangement.", "In HSE06's charge −1 one of the stack's own H atoms has left its bond (N1–H166), which makes another defect. Its energy and levels include that reaction.", "The defect may have further levels in its own layer's wider gap, since a charge whose orbital lies in the bands of GaN can't be kept on it here.", "A level within about 1 eV of an edge of amorphous Al₂O₃ may be that of a carrier which the glass traps by itself, beside the defect.", "At a level outside the gap of GaN, one of the two charges would in time give its carrier to those bands. It stays at the defect here, since this thin cell's gap is wider or its own atoms hold it.", "In TASK charge +3 has another spin than in HSE06."], "conventions": "Edges, levels and orbitals count from each functional's own valence edge of GaN, where that layer comes nearest to the defect. A formation energy has the Fermi level there, and exchanges atoms with N₂ molecules and O₂ molecules. Atoms keep their numbers in the clean stack. The near atoms' places count from the defect's centre, with z across the layers. Each is at its periodic image nearest that, so a bond may cross the cell's edge. An IAO charge is an atom's charge in our DFT code's intrinsic atomic orbitals. A distortion includes any shift of whole layers against each other, which so small a cell can exaggerate.", "the_site_in_the_clean_stack_in_HSE06": {"atoms": [{"atom": "O254", "bonds_angstrom": ["Al 1.827", "Al 1.838", "Al 1.950"], "bond_angles_degrees": [105.1, 116.5, 124.1], "iao_charge": -0.89}]}, "band_edges_eV": {"HSE06": {"GaN": {"valence": 0.0, "conduction": 3.21}, "amorphous Al₂O₃": {"valence": -1.26, "conduction": 4.18}}, "HISS": {"GaN": {"valence": 0.0, "conduction": 4.06}, "amorphous Al₂O₃": {"valence": -1.53, "conduction": 4.98}}, "TASK": {"GaN": {"valence": 0.0, "conduction": 3.11}, "amorphous Al₂O₃": {"valence": -1.09, "conduction": 5.03}}, "r²SCAN": {"GaN": {"valence": 0.0, "conduction": 2.36}, "amorphous Al₂O₃": {"valence": -0.99, "conduction": 3.38}}, "G₀W₀ from HSE06, in the bulk crystal, on HSE06's scale, with no like correction to the defect's levels": {"known_error": "G₀W₀'s edges aren't shown to be better than the hybrids'. It has no vertex terms or vibrations, its gap of Si is 1.41 eV, or 26% over the 1.12 measured at room temperature, and a start from r²SCAN made seven crystals' gaps 6 to 15% narrower.", "GaN": {"valence": -0.8, "conduction": 3.11}}}, "lowest held charges as the Fermi level rises through the gap of GaN": {"HSE06": ["+2", "0", "−1"], "HISS": ["+2", "0", "−1"], "TASK": ["0", "−1"], "r²SCAN": ["0", "−1"]}, "charge_transition_levels": [{"charges": "+3/+2", "eV": {"HSE06": -0.39, "HISS": -0.17, "TASK": -0.96}, "against GaN": {"under the valence edge": ["HSE06", "HISS", "TASK"]}, "in_HSE06": {"both_charges_can_be_the_lowest": true, "mass_weighted_distortion_angstrom_root_u": 6.2, "note": "The two charges differ in their bonds, so the distortion and any relaxation energy include that rebonding, which may have a barrier.", "from the edges of GaN, eV": {"over_valence": -0.39}, "from the edges of amorphous Al₂O₃, eV": {"over_valence": 0.87, "under_conduction": 4.57}, "at the fixed atoms of charge +3": {"vertical_level_eV": 1.41, "relaxation_energy_eV": 1.8}, "eV in a cell of twice the area": -0.43}}, {"charges": "+2/+1", "eV": {"HSE06": 0.58, "HISS": 0.97, "TASK": -0.05, "r²SCAN": -0.03}, "against GaN": {"in the gap": ["HSE06", "HISS"], "under the valence edge": ["TASK", "r²SCAN"]}, "in_HSE06": {"both_charges_can_be_the_lowest": false, "mass_weighted_distortion_angstrom_root_u": 2.4, "from the edges of GaN, eV": {"over_valence": 0.58, "under_conduction": 2.63}, "from the edges of amorphous Al₂O₃, eV": {"over_valence": 1.84}, "at the fixed atoms of charge +2": {"vertical_level_eV": 2.12, "relaxation_energy_eV": 1.54}, "eV in a cell of twice the area": 0.57}}, {"charges": "+2/0", "eV": {"HSE06": 0.56, "HISS": 0.9, "TASK": -0.15, "r²SCAN": -0.12}, "against GaN": {"in the gap": ["HSE06", "HISS"], "under the valence edge": ["TASK", "r²SCAN"]}, "in_HSE06": {"both_charges_can_be_the_lowest": true, "mass_weighted_distortion_angstrom_root_u": 9.8, "note": "The two charges differ in their bonds, so the distortion and any relaxation energy include that rebonding, which may have a barrier.", "from the edges of GaN, eV": {"over_valence": 0.56, "under_conduction": 2.65}, "from the edges of amorphous Al₂O₃, eV": {"over_valence": 1.82, "under_conduction": 3.62}, "eV in a cell of twice the area": 0.56}}, {"charges": "+1/0", "eV": {"HSE06": 0.54, "HISS": 0.83, "TASK": -0.26, "r²SCAN": -0.21}, "against GaN": {"in the gap": ["HSE06", "HISS"], "under the valence edge": ["TASK", "r²SCAN"]}, "in_HSE06": {"both_charges_can_be_the_lowest": false, "mass_weighted_distortion_angstrom_root_u": 9.0, "note": "The two charges differ in their bonds, so the distortion and any relaxation energy include that rebonding, which may have a barrier.", "from the edges of GaN, eV": {"over_valence": 0.54, "under_conduction": 2.67}, "from the edges of amorphous Al₂O₃, eV": {"over_valence": 1.8, "under_conduction": 3.64}, "eV in a cell of twice the area": 0.55}}, {"charges": "0/−1", "eV": {"HSE06": 1.13, "HISS": 1.58, "TASK": 0.46, "r²SCAN": 0.56}, "against GaN": {"in the gap": ["HSE06", "HISS", "TASK", "r²SCAN"]}, "in_HSE06": {"both_charges_can_be_the_lowest": true, "note": "The two charges differ in their bonds, so the distortion and any relaxation energy include that rebonding, which may have a barrier.", "from the edges of GaN, eV": {"over_valence": 1.13, "under_conduction": 2.08}, "from the edges of amorphous Al₂O₃, eV": {"over_valence": 2.39, "under_conduction": 3.05}, "at the fixed atoms of charge 0": {"vertical_level_eV": 2.55, "relaxation_energy_eV": 1.42}, "at the fixed atoms of charge −1": {"vertical_level_eV": 0.41, "relaxation_energy_eV": 0.72}, "eV in a cell of twice the area": 1.15}}], "U = E(q+1) + E(q−1) − 2E(q), in eV, by q": {"+2": {"HSE06": 0.97, "HISS": 1.14, "TASK": 0.91}, "+1": {"HSE06": -0.04, "HISS": -0.15, "TASK": -0.21, "r²SCAN": -0.17}, "0": {"HSE06": 0.59, "HISS": 0.75, "TASK": 0.71, "r²SCAN": 0.77}}, "charge_states": [{"charge": "+3", "formation_energy_eV": {"HSE06": 4.46, "HISS": 3.62}, "in_HSE06": {"net_spin_moment_mu_B": 0, "atoms": [{"atom": "N286", "bonds_angstrom": {"O193": 1.211, "Al220": 2.003, "Al188": 2.083}, "bond_angles_degrees": [117.0, 120.8, 122.1], "iao_charge": -0.12}, {"atom": "Al173", "bonds_angstrom": {"O265": 1.784, "O201": 1.795, "O172": 1.834, "O221": 1.884, "O243": 2.157}, "iao_charge": 1.33, "iao_charge_in_the_clean_stack": 1.32}, {"atom": "O263", "bonds_angstrom": {"Al248": 1.668, "Al252": 1.74}, "bond_angles_degrees": [147.2], "iao_charge": -0.92, "iao_charge_in_the_clean_stack": -0.89}, {"atom": "Al189", "bonds_angstrom": {"O261": 1.752, "O164": 1.778, "O234": 1.839, "O267": 1.91, "O246": 2.064}, "iao_charge": 1.29, "iao_charge_in_the_clean_stack": 1.26}, {"atom": "O233", "bonds_angstrom": {"Al262": 1.749, "Al209": 1.787, "Al203": 1.854}, "bond_angles_degrees": [114.5, 116.3, 119.6], "iao_charge": -0.89, "iao_charge_in_the_clean_stack": -0.88}, {"atom": "O193", "bonds_angstrom": {"N286": 1.211}, "iao_charge": -0.15, "iao_charge_in_the_clean_stack": -0.91}, {"atom": "Al240", "bonds_angstrom": {"O170": 1.754, "O237": 1.773, "O282": 1.791, "O266": 1.809}, "bond_angles_degrees": [88.5, 99.1, 105.9, 112.4, 122.7, 123.7], "iao_charge": 1.35, "iao_charge_in_the_clean_stack": 1.33}, {"atom": "Al244", "bonds_angstrom": {"O258": 1.748, "O277": 1.767, "O210": 1.768, "O266": 1.914}, "bond_angles_degrees": [86.3, 95.6, 97.4, 109.3, 111.9, 150.4], "iao_charge": 1.37, "iao_charge_in_the_clean_stack": 1.33}], "new_bonds_angstrom": {"O155–Al213": 2.1, "Al173–O243": 2.16, "Al178–O217": 2.0, "Al188–N286": 2.08, "O193–N286": 1.21, "Al220–N286": 2.0, "Al248–O274": 1.87}, "broken_bonds_angstrom": {"Al173–O263": 2.95, "Al189–O233": 2.46, "O193–Al240": 3.7, "O193–Al244": 2.47, "O193–Al248": 3.13, "Al196–O234": 2.49, "O212–Al230": 2.35, "O237–Al262": 2.7}, "largest_move_of_a_host_atom_angstrom": {"within 5 Å": 1.77, "beyond": 0.43}, "localised_orbitals": [{"eV": 0.86, "spin": "up", "filling": 0.0, "share_on_the_near_atoms": 0.95, "largest_shares": {"N286": 0.48, "O193": 0.36}}, {"eV": 0.87, "spin": "down", "filling": 0.0, "share_on_the_near_atoms": 0.96, "largest_shares": {"N286": 0.48, "O193": 0.36}}], "included_correction_for_periodic_images_eV": 0.91, "near_atoms_angstrom": {"N286": [-0.19, 0.05, 0.2], "O193": [-0.89, 0.74, -0.52], "Al188": [1.67, 0.83, 0.72], "Al220": [-0.74, -1.78, 0.78], "O242": [0.94, -2.36, 0.33], "O221": [1.87, 0.85, -1.57], "H166": [-1.64, 1.65, 1.8], "O249": [2.9, -0.46, 0.31], "O282": [-1.0, -2.63, -0.97], "N5": [-0.67, -1.47, 2.66], "O281": [0.29, -1.43, -2.75], "N2": [1.52, 0.84, 2.59], "Al273": [0.81, -2.66, -1.48], "Al248": [0.91, 0.18, -3.02], "O243": [1.84, 2.59, 0.31], "O269": [-2.6, -1.95, 0.7], "Al222": [2.56, -2.13, 0.96], "Al244": [-3.21, 0.96, -1.34], "O263": [-0.14, 1.41, -3.44], "O277": [-2.34, 2.45, -1.73], "Al173": [1.97, 2.71, -1.84], "O210": [-3.68, 0.99, 0.37], "Al240": [-2.46, -2.3, -1.95], "O266": [-3.56, -0.89, -1.66], "O172": [0.63, 3.96, -1.73], "O170": [-1.95, -2.42, -3.62], "O201": [2.26, 2.68, -3.61], "O265": [3.41, 3.64, -1.32], "O237": [-2.97, -3.98, -1.68], "O258": [-4.48, 1.57, -2.37], "Al252": [-0.93, 2.28, -4.72], "Al262": [-3.15, -3.5, -4.33], "O233": [-2.85, -5.18, -3.94], "Al209": [-1.76, 5.53, -4.44], "Al203": [-3.96, 5.7, -2.31], "O267": [-3.07, -3.53, -6.1], "O261": [-4.09, 4.4, -5.94], "O234": [-1.93, 5.71, -6.21], "Al189": [-3.28, -5.41, -6.35], "O246": [-5.07, -5.13, -5.36], "O164": [-3.7, -5.01, -8.04]}}, "change of HSE06's formation energy in a cell of twice the area, eV": 0.04, "higher_forms_without_the_electronic_search": {"HSE06": [{"eV_higher": 0.05, "net_spin_moment_mu_B": 2, "new_bonds_angstrom": {"O155–Al213": 2.11, "Al173–O243": 2.15, "Al178–O217": 1.99, "Al188–N286": 2.2, "O193–N286": 1.23, "Al220–N286": 2.08, "Al248–O274": 1.89}, "broken_bonds_angstrom": {"Al173–O263": 2.95, "Al189–O233": 2.46, "O193–Al240": 3.22, "O193–Al248": 2.93, "Al196–O234": 2.5, "O212–Al230": 2.39, "O237–Al262": 2.7}}]}}, {"charge": "+2", "formation_energy_eV": {"HSE06": 4.07, "HISS": 3.45, "r²SCAN": 5.4}, "in_HSE06": {"net_spin_moment_mu_B": 1, "atoms": [{"atom": "N286", "bonds_angstrom": {"O193": 1.361, "Al220": 1.938, "Al188": 2.066}, "bond_angles_degrees": [114.4, 118.6, 121.1], "iao_charge": -0.32}, {"atom": "Al173", "bonds_angstrom": {"O265": 1.781, "O201": 1.785, "O172": 1.825, "O221": 1.874, "O243": 2.195}, "iao_charge": 1.33, "iao_charge_in_the_clean_stack": 1.32}, {"atom": "O263", "bonds_angstrom": {"Al248": 1.647, "Al252": 1.723}, "bond_angles_degrees": [161.6], "iao_charge": -0.93, "iao_charge_in_the_clean_stack": -0.89}, {"atom": "Al189", "bonds_angstrom": {"O261": 1.754, "O164": 1.785, "O234": 1.84, "O267": 1.921, "O246": 2.039}, "iao_charge": 1.29, "iao_charge_in_the_clean_stack": 1.26}, {"atom": "O233", "bonds_angstrom": {"Al262": 1.754, "Al209": 1.785, "Al203": 1.862}, "bond_angles_degrees": [114.6, 116.3, 118.0], "iao_charge": -0.88, "iao_charge_in_the_clean_stack": -0.88}, {"atom": "O193", "bonds_angstrom": {"N286": 1.361, "Al248": 1.878, "Al244": 2.215}, "bond_angles_degrees": [108.5, 120.9, 130.4], "iao_charge": -0.43, "iao_charge_in_the_clean_stack": -0.91}, {"atom": "Al240", "bonds_angstrom": {"O170": 1.762, "O237": 1.769, "O282": 1.786, "O266": 1.795}, "bond_angles_degrees": [88.5, 99.7, 104.8, 112.0, 122.7, 124.5], "iao_charge": 1.34, "iao_charge_in_the_clean_stack": 1.33}, {"atom": "Al196", "bonds_angstrom": {"O181": 1.784, "O153": 1.802, "O152": 1.819, "O163": 1.832}, "bond_angles_degrees": [84.7, 98.3, 107.0, 112.4, 114.7, 131.9], "iao_charge": 1.34, "iao_charge_in_the_clean_stack": 1.33}], "new_bonds_angstrom": {"O155–Al213": 2.13, "Al173–O243": 2.2, "Al178–O217": 2.02, "Al188–N286": 2.07, "O193–N286": 1.36, "Al220–N286": 1.94}, "broken_bonds_angstrom": {"Al173–O263": 2.94, "Al189–O233": 2.44, "O193–Al240": 3.26, "Al196–O234": 2.51, "O237–Al262": 2.69}, "largest_move_of_a_host_atom_angstrom": {"within 5 Å": 1.27, "beyond": 0.4}, "hirshfeld_spins": {"N286": 0.63, "O193": 0.21}, "hyperfine_couplings_MHz": [{"atom": "N286", "isotope": "N-14", "isotropic": 36.5, "principal_values": [-2.2, -0.3, 112.0]}, {"atom": "O193", "isotope": "O-17", "isotropic": -28.3, "principal_values": [-106.1, 9.2, 12.1]}, {"atom": "Al188", "isotope": "Al-27", "isotropic": -23.9, "principal_values": [-24.5, -24.0, -23.3]}, {"atom": "Al248", "isotope": "Al-27", "isotropic": 18.2, "principal_values": [15.5, 15.9, 23.3]}], "localised_orbitals": [{"eV": 1.56, "spin": "down", "filling": 0.0, "share_on_the_near_atoms": 0.96, "largest_shares": {"N286": 0.59, "O193": 0.19}}], "included_correction_for_periodic_images_eV": 0.41, "near_atoms_angstrom": {"N286": [-0.29, 0.04, 0.15], "O193": [-0.95, 0.41, -0.98], "Al188": [1.57, 0.81, 0.61], "Al220": [-0.75, -1.73, 0.79], "Al248": [0.25, 0.32, -2.42], "O221": [1.74, 0.9, -1.55], "O242": [0.91, -2.4, 0.36], "O249": [2.83, -0.47, 0.21], "H166": [-1.62, 1.6, 1.79], "O282": [-1.02, -2.66, -0.96], "N2": [1.5, 0.83, 2.53], "O281": [0.3, -1.4, -2.71], "N5": [-0.68, -1.49, 2.68], "Al273": [0.8, -2.68, -1.46], "O243": [1.85, 2.6, 0.32], "O269": [-2.6, -1.98, 0.72], "Al222": [2.55, -2.11, 0.91], "Al244": [-3.08, 0.92, -1.31], "O263": [-0.2, 1.53, -3.45], "Al173": [1.97, 2.73, -1.87], "Al240": [-2.48, -2.31, -1.92], "O266": [-3.58, -0.92, -1.63], "O172": [0.64, 3.97, -1.74], "O170": [-1.95, -2.38, -3.6], "O201": [2.26, 2.69, -3.63], "O265": [3.42, 3.62, -1.33], "O237": [-2.98, -3.99, -1.7], "Al252": [-0.98, 2.38, -4.72], "Al262": [-3.13, -3.47, -4.33], "O181": [-0.15, 3.46, -5.91], "O233": [-2.86, -5.17, -3.96], "Al203": [-3.96, 5.71, -2.32], "Al209": [-1.74, 5.57, -4.44], "O267": [-3.06, -3.51, -6.1], "Al196": [-1.0, 3.76, -7.45], "O261": [-4.1, 4.4, -5.94], "O152": [0.29, 2.69, -8.17], "O234": [-1.93, 5.73, -6.21], "Al189": [-3.29, -5.4, -6.34], "O246": [-5.06, -5.13, -5.37], "O163": [-2.68, 3.32, -8.04], "O153": [-0.54, 5.3, -8.27], "O164": [-3.68, -4.99, -8.03]}}, "change of HSE06's formation energy in a cell of twice the area, eV": 0.0, "higher_forms_without_the_electronic_search": {"HSE06": [{"eV_higher": 0.05, "net_spin_moment_mu_B": 1, "new_bonds_angstrom": {"N5–N286": 1.39, "O155–Al213": 2.2, "Al173–O243": 2.21, "Al178–O217": 2.03, "Al188–N286": 2.24, "O193–Al220": 1.86, "Al220–N286": 1.85}, "broken_bonds_angstrom": {"N5–Al220": 2.74, "Al173–O263": 2.88, "Al188–O221": 2.49, "Al189–O233": 2.41, "O193–Al240": 2.87, "O237–Al262": 2.64}}], "r²SCAN": [{"eV_higher": 0.29, "net_spin_moment_mu_B": 1, "new_bonds_angstrom": {"O155–Al213": 2.15, "Al173–O243": 2.14, "Al178–O217": 1.98, "Al188–N286": 2.02, "O193–N286": 1.35, "Al220–N286": 1.91, "Al248–O274": 1.94}, "broken_bonds_angstrom": {"Al173–O263": 2.97, "Al189–O233": 2.4, "O193–Al240": 3.38, "O193–Al248": 2.83, "Al196–O234": 2.47, "O237–Al262": 2.64}}, {"eV_higher": 0.45, "net_spin_moment_mu_B": 1, "new_bonds_angstrom": {"O155–Al213": 2.13, "Al178–O217": 2.09, "Al188–O193": 2.04, "O193–N286": 1.38, "Al220–N286": 1.98, "Al244–N286": 2.17}, "broken_bonds_angstrom": {"Al173–O263": 2.85, "Al189–O233": 2.4, "O193–Al240": 4.14, "O193–Al244": 3.07, "Al196–O234": 2.43, "O237–Al262": 2.65}}]}}, {"charge": "+1", "formation_energy_eV": {"HSE06": 4.65, "HISS": 4.42, "r²SCAN": 5.36}, "in_HSE06": {"net_spin_moment_mu_B": 0, "atoms": [{"atom": "N286", "bonds_angstrom": {"O193": 1.526, "Al220": 1.868, "Al188": 1.962}, "bond_angles_degrees": [105.8, 114.9, 123.3], "iao_charge": -0.69}, {"atom": "Al173", "bonds_angstrom": {"O265": 1.791, "O201": 1.795, "O172": 1.822, "O221": 1.864, "O243": 2.18}, "iao_charge": 1.33, "iao_charge_in_the_clean_stack": 1.32}, {"atom": "O263", "bonds_angstrom": {"Al248": 1.663, "Al252": 1.72}, "bond_angles_degrees": [161.1], "iao_charge": -0.93, "iao_charge_in_the_clean_stack": -0.89}, {"atom": "O193", "bonds_angstrom": {"N286": 1.526, "Al248": 1.806, "Al244": 1.916}, "bond_angles_degrees": [105.4, 125.2, 127.4], "iao_charge": -0.57, "iao_charge_in_the_clean_stack": -0.91}, {"atom": "Al240", "bonds_angstrom": {"O170": 1.774, "O282": 1.779, "O237": 1.779, "O266": 1.779}, "bond_angles_degrees": [88.4, 98.0, 104.0, 112.4, 121.1, 127.3], "iao_charge": 1.34, "iao_charge_in_the_clean_stack": 1.33}, {"atom": "Al196", "bonds_angstrom": {"O181": 1.785, "O153": 1.804, "O152": 1.826, "O163": 1.834}, "bond_angles_degrees": [84.1, 97.7, 107.0, 112.0, 115.0, 132.3], "iao_charge": 1.34, "iao_charge_in_the_clean_stack": 1.33}, {"atom": "O234", "bonds_angstrom": {"Al209": 1.793, "Al276": 1.798, "Al189": 1.847}, "bond_angles_degrees": [99.9, 119.9, 121.0], "iao_charge": -0.88, "iao_charge_in_the_clean_stack": -0.86}, {"atom": "O237", "bonds_angstrom": {"Al240": 1.779, "Al195": 1.893, "Al203": 1.94}, "bond_angles_degrees": [93.2, 94.3, 156.5], "iao_charge": -0.89, "iao_charge_in_the_clean_stack": -0.88}], "new_bonds_angstrom": {"O155–Al213": 2.18, "Al173–O243": 2.18, "Al178–O217": 2.03, "Al188–N286": 1.96, "O193–N286": 1.53, "Al220–N286": 1.87}, "broken_bonds_angstrom": {"Al173–O263": 2.93, "O193–Al240": 3.03, "Al196–O234": 2.48, "O237–Al262": 2.63}, "largest_move_of_a_host_atom_angstrom": {"within 5 Å": 1.04, "beyond": 0.36}, "localised_orbitals": [{"eV": -0.26, "spin": "both", "filling": 1.0, "share_on_the_near_atoms": 0.92, "largest_shares": {"N286": 0.6, "O193": 0.14}}], "included_correction_for_periodic_images_eV": 0.08, "near_atoms_angstrom": {"N286": [-0.42, 0.14, 0.24], "O193": [-1.15, 0.31, -1.08], "Al188": [1.41, 0.79, 0.56], "Al220": [-0.72, -1.63, 0.76], "Al248": [0.14, 0.29, -2.35], "O221": [1.69, 0.89, -1.56], "O242": [0.9, -2.48, 0.38], "O249": [2.76, -0.47, 0.2], "H166": [-1.55, 1.52, 1.8], "O282": [-1.02, -2.67, -0.98], "N2": [1.48, 0.82, 2.53], "O281": [0.32, -1.42, -2.72], "Al273": [0.8, -2.68, -1.44], "N5": [-0.67, -1.5, 2.69], "O243": [1.83, 2.6, 0.31], "O269": [-2.59, -1.98, 0.71], "Al244": [-2.96, 0.92, -1.27], "Al222": [2.52, -2.11, 0.91], "O263": [-0.2, 1.5, -3.44], "Al173": [1.95, 2.71, -1.86], "Al240": [-2.48, -2.28, -1.91], "O266": [-3.62, -0.95, -1.62], "O172": [0.64, 3.98, -1.74], "O170": [-1.95, -2.36, -3.6], "Al195": [-1.28, -4.54, -1.14], "O201": [2.26, 2.68, -3.63], "O265": [3.4, 3.61, -1.34], "O237": [-2.99, -3.98, -1.74], "Al252": [-0.98, 2.4, -4.69], "O181": [-0.14, 3.45, -5.91], "Al209": [-1.73, 5.58, -4.43], "Al203": [-3.96, 5.72, -2.33], "Al196": [-1.0, 3.76, -7.44], "O152": [0.29, 2.69, -8.17], "Al276": [-0.31, -4.8, -7.19], "O234": [-1.91, 5.71, -6.21], "Al189": [-3.28, -5.4, -6.32], "O163": [-2.68, 3.32, -8.03], "O153": [-0.54, 5.3, -8.27]}}, "change of HSE06's formation energy in a cell of twice the area, eV": -0.01, "higher_forms_without_the_electronic_search": {"r²SCAN": [{"eV_higher": 0.45, "net_spin_moment_mu_B": 0, "new_bonds_angstrom": {"N1–N286": 1.6, "O155–Al213": 2.22, "H166–N286": 1.01, "Al173–O243": 2.29, "Al178–O217": 2.04, "Al188–N286": 2.25, "Al220–N286": 2.02}, "broken_bonds_angstrom": {"N1–Ga28": 2.35, "N1–H166": 2.07, "Al173–O263": 2.79, "Al220–O282": 2.59}}, {"eV_higher": 0.65, "net_spin_moment_mu_B": 0, "new_bonds_angstrom": {"O155–Al213": 2.24, "Al178–O217": 2.1, "Al188–N286": 1.97, "O193–Al220": 2.0, "O193–N286": 1.52, "Al220–N286": 2.01, "Al248–N286": 1.91}, "broken_bonds_angstrom": {"Al173–O263": 2.83, "O193–Al240": 3.26, "O193–Al248": 2.81, "O237–Al262": 2.61}}]}}, {"charge": "0", "formation_energy_eV": {"HSE06": 5.19, "HISS": 5.25, "r²SCAN": 5.16}, "in_HSE06": {"net_spin_moment_mu_B": 1, "atoms": [{"atom": "N286", "bonds_angstrom": {"Al220": 1.904, "Al188": 1.906, "Al248": 2.002}, "bond_angles_degrees": [106.4, 118.9, 123.9], "iao_charge": -0.74}], "new_bonds_angstrom": {"Al178–O217": 2.25, "Al188–N286": 1.91, "Al220–N286": 1.9, "Al248–N286": 2.0}, "largest_move_of_a_host_atom_angstrom": {"within 5 Å": 0.18, "beyond": 0.21}, "hirshfeld_spins": {"N286": 0.76}, "hyperfine_couplings_MHz": [{"atom": "N286", "isotope": "N-14", "isotropic": 24.5, "principal_values": [-14.3, -14.2, 102.0]}, {"atom": "Al220", "isotope": "Al-27", "isotropic": -36.5, "principal_values": [-37.8, -37.3, -34.5]}, {"atom": "Al188", "isotope": "Al-27", "isotropic": -23.0, "principal_values": [-26.1, -25.3, -17.7]}, {"atom": "Al248", "isotope": "Al-27", "isotropic": -24.3, "principal_values": [-25.3, -24.7, -23.0]}], "localised_orbitals": [{"eV": 2.12, "spin": "down", "filling": 0.0, "share_on_the_near_atoms": 0.95, "largest_shares": {"N286": 0.69}}], "included_correction_for_periodic_images_eV": 0.0, "near_atoms_angstrom": {"N286": [0.0, 0.0, 0.0], "Al220": [-0.71, -1.62, 0.71], "Al188": [1.6, 0.82, 0.63], "Al248": [-0.04, 0.29, -1.98], "O221": [1.85, 0.94, -1.55], "O193": [-1.78, -0.07, -1.87], "O242": [0.87, -2.5, 0.36], "O249": [2.81, -0.51, 0.24], "H166": [-1.61, 1.62, 1.77], "O281": [0.37, -1.35, -2.68], "O282": [-1.08, -2.65, -1.02], "N5": [-0.69, -1.45, 2.65], "N2": [1.51, 0.85, 2.59], "Al273": [0.77, -2.69, -1.46], "O243": [1.84, 2.63, 0.47], "O269": [-2.61, -1.91, 0.68], "Al222": [2.5, -2.14, 0.91]}}, "change of HSE06's formation energy in a cell of twice the area, eV": 0.0, "higher_forms_without_the_electronic_search": {"r²SCAN": [{"eV_higher": 0.42, "net_spin_moment_mu_B": 1, "new_bonds_angstrom": {"O155–Al213": 2.23, "Al178–O217": 2.07, "Al188–N286": 1.85, "Al220–N286": 1.85}, "broken_bonds_angstrom": {"Al173–O263": 2.66}}]}}, {"charge": "−1", "formation_energy_eV": {"HSE06": 6.32, "HISS": 6.83, "r²SCAN": 5.72}, "in_HSE06": {"net_spin_moment_mu_B": 0, "atoms": [{"atom": "N286", "bonds_angstrom": {"H166": 1.026, "Al188": 1.898, "Al220": 1.919, "Al248": 1.998}, "bond_angles_degrees": [103.4, 104.3, 106.9, 109.9, 114.0, 118.1], "iao_charge": -1.0}, {"atom": "N1", "bonds_angstrom": {"Ga17": 1.874, "Ga16": 1.875, "Ga28": 1.88}, "bond_angles_degrees": [111.3, 112.3, 112.8], "iao_charge": -0.92, "iao_charge_in_the_clean_stack": -0.82}, {"atom": "H166", "bonds_angstrom": {"N286": 1.026}, "iao_charge": 0.3, "iao_charge_in_the_clean_stack": 0.3}], "new_bonds_angstrom": {"H166–N286": 1.03, "Al188–N286": 1.9, "Al220–N286": 1.92, "Al248–N286": 2.0}, "broken_bonds_angstrom": {"N1–H166": 2.56}, "largest_move_of_a_host_atom_angstrom": {"within 5 Å": 1.71, "beyond": 0.1}, "included_correction_for_periodic_images_eV": 0.09, "near_atoms_angstrom": {"N286": [-0.12, 0.17, 0.08], "H166": [-0.82, 0.81, 0.47], "Al220": [-0.69, -1.55, 0.72], "Al188": [1.58, 0.81, 0.63], "Al248": [-0.09, 0.33, -1.91], "O221": [1.83, 0.94, -1.54], "O193": [-1.82, -0.11, -1.9], "O242": [0.87, -2.46, 0.36], "O249": [2.8, -0.51, 0.22], "O281": [0.39, -1.28, -2.62], "O282": [-1.06, -2.66, -1.04], "N5": [-0.68, -1.45, 2.65], "N2": [1.53, 0.84, 2.59], "Al273": [0.77, -2.69, -1.45], "O243": [1.84, 2.63, 0.46], "O269": [-2.6, -1.89, 0.66], "Al222": [2.5, -2.13, 0.92], "N1": [-1.57, 1.62, 2.77], "Ga17": [0.17, 2.12, 3.26], "Ga16": [-1.97, -0.11, 3.36], "Ga28": [-2.85, 2.89, 3.32]}}, "change of HSE06's formation energy in a cell of twice the area, eV": 0.02, "higher_forms_without_the_electronic_search": {"r²SCAN": [{"eV_higher": 0.24, "net_spin_moment_mu_B": 0, "new_bonds_angstrom": {"Al188–N286": 1.83, "Al220–N286": 1.82, "Al248–N286": 1.88}}, {"eV_higher": 1.19, "net_spin_moment_mu_B": 0, "new_bonds_angstrom": {"Al178–O217": 2.11, "Al188–N286": 1.96, "Al220–N286": 1.94, "Al244–N286": 1.99, "Al248–N286": 2.09}, "broken_bonds_angstrom": {"Al182–O239": 2.82, "O237–Al240": 2.54, "Al244–O258": 2.88, "Al244–O266": 3.15}}]}}], "to_add_to_HSE06's_formation_energies_eV": {"with N from GaN that is in equilibrium with the element Ga": 1.12, "with O from amorphous Al₂O₃ that is in equilibrium with the element Al": -5.0}, "charges_tried_and_not_held": {"HSE06": {"+5": "a hole lay in the stack's own filled states, wholly or in part"}, "r²SCAN": {"+4": "the charge or a change of bonds went elsewhere in the stack", "+3": "a hole lay in the stack's own filled states, wholly or in part"}}, "agreement_of_the_functionals": {"formation_energies_of_one_sign": "5 of 5"}, "run_times": ["r²SCAN relaxation in our DFT code, 24 runs (285 atoms): 92 to 1,409 s each on 16 vCPUs (AMD EPYC, Intel Xeon, Intel Xeon 6975P-C).", "search of the defect's forms with the learned potential PET-MAD, 2 runs (285 atoms): 235 to 311 s each on 16 vCPUs (AMD EPYC).", "r²SCAN single point with a search for lower states in our DFT code, 5 runs (285 atoms): 141 to 705 s each on 16 vCPUs (AMD EPYC, Intel Xeon).", "r²SCAN rough single points on the proposed forms in our DFT code, 4 runs (285 atoms): 134 to 473 s each on 16 vCPUs (AMD EPYC, Intel Xeon).", "relaxations with a learned potential, and not DFT, 8 runs (285 atoms): 7 to 20 s each on one shared H100.", "HSE06 relaxation in our DFT code, 4 runs (285 atoms): 342 to 3,183 s each on 16 vCPUs (AMD EPYC, AMD EPYC 9755).", "HSE06 single point with a search for lower states in our DFT code (285 atoms): 611 s on 32 vCPUs (AMD EPYC).", "HSE06 relaxation in our DFT code, 4 runs (285 atoms): 706 to 1,026 s each on 32 vCPUs (AMD EPYC, AMD EPYC 9755).", "HSE06 single point with a search for lower states in our DFT code, 9 runs (285 atoms): 40 to 108 s each on one H100.", "HSE06 relaxation in our DFT code, 8 runs (285 to 570 atoms): 17 to 130 s each on one H100.", "HISS single point with a search for lower states in our DFT code, 5 runs (285 atoms): 57 to 115 s each on one H100.", "HISS single point with a search for lower states in our DFT code (285 atoms): 607 s on 32 vCPUs (AMD EPYC).", "TASK single point with a search for lower states in our DFT code, 5 runs (285 atoms): 14 to 63 s each on one H100.", "TASK single point with a search for lower states in our DFT code (285 atoms): 132 s on 16 vCPUs (AMD EPYC).", "r²SCAN relaxation in our DFT code (285 atoms): 24 s on one H100.", "HSE06 relaxation in our DFT code (570 atoms): 684 s on 60 vCPUs (Intel Xeon)."]}